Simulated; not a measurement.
{"formula": "BaRh3Zn2", "space_group": "P6/mmm", "property": "electric field gradients and quadrupole couplings", "method": {"name": "r²SCAN", "program": "dft", "known_error": "In our tests on 74 crystals, 83 quadrupole couplings of various elements lay typically 10% from the measured ones, and within 25% four times in five, though small ones can be far off."}, "notes": ["The gradients are for atoms at rest. Vzz is the tensor's principal value of largest size. A coupling is the size of eQVzz/h, for the isotope's tabulated quadrupole moment Q (Stone, IAEA, INDC(NDS)-0833, 2021)."], "caution": "Some of these results are doubtful; see the notes after them.", "values": {"sites": {"Ba": {"Vzz_1e21_V_per_m2": 7.5, "asymmetry": 0.0, "isotope": "137Ba", "quadrupole_coupling_size_MHz": 42.8, "highest_NQR_line_MHz": 21.4}, "Rh": {"Vzz_1e21_V_per_m2": -7.4, "asymmetry": 0.88}, "Zn": {"Vzz_1e21_V_per_m2": -7.89, "asymmetry": 0.0, "Vzz_axis": "along c", "isotope": "67Zn", "quadrupole_coupling_size_MHz": 23.3, "highest_NQR_line_MHz": 6.98}}}, "structure": {"cell": {"a": 5.63, "c": 3.95}, "sites": [["Ba", "1a", 0, 0, 0], ["Rh", "3g", 0.5, 0, 0.5], ["Zn", "2c", "1/3", "2/3", 0]], "relaxed_in": "r²SCAN", "starting_structure": "a calculated one from the Alexandria database"}, "ground_state": {"method": "r²SCAN", "program": "dft", "energy_above_hull_meV_per_atom": 34, "magnetic_order": "none"}, "notes_on_the_results": {"notes": ["At Ba and Rh, a coarser mesh of k-points may change the gradient by up to a quarter, or by 0.04 × 10²¹ V/m² where it is small.", "Where the asymmetry is near 1, Vzz's sign and axis say little."]}, "run_times": {"this_property": ["r²SCAN single point with electric field gradients (6 atoms, 4,725 k-points): 12 s on 16 vCPUs (AMD EPYC).", "r²SCAN single point with electric field gradients (6 atoms, 2,304 k-points): 18 s on 4 vCPUs (AMD EPYC).", "Together these used 4.4 vCPU-minutes."]}}